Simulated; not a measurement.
{"formula": "La3OsCl3", "space_group": "P2_1/m", "property": "plasma frequency and Fermi velocity", "method": {"name": "r²SCAN+rVV10", "program": "The DFT code and BoltzTraP2 26.3.1", "known_error": "In our tests on 28 metals, its plasma frequencies missed the measured ones by 13% in the median and were mostly too high, most of all in the magnets Fe and FeSn, at 1.7 and 2.6 times the measured."}, "notes": ["BoltzTraP2 interpolated the bands from 7636 irreducible k-points. The sums over the Fermi surface are at 300 K, without spin–orbit coupling. The plasma frequency is Drude's, unscreened. All electrons are taken to have one mean free path λ, which isn't calculated. Correlations that make electrons heavier are left out."], "caution": "Some of these results are doubtful; see the notes after them.", "values": {"plasma_frequency_eV": 0.63, "rms_fermi_velocity_1e5_m_per_s": 2.27, "resistivity_times_mean_free_path_1e-16_ohm_m2": 310, "lowest_plasma_frequency_eV": 0.22, "highest_plasma_frequency_eV": 1.03, "resistivity_times_mean_free_path_along_best_axis_1e-16_ohm_m2": 123, "resistivity_times_mean_free_path_along_worst_axis_1e-16_ohm_m2": null}, "structure": {"cell": {"a": 8.721, "b": 4.244, "c": 11.643, "beta": 97.25}, "sites": [["La", "2e", 0.1, 0.25, 0.3869], ["La", "2e", 0.1506, 0.25, 0.8593], ["La", "2e", 0.6467, 0.25, 0.3627], ["Os", "2e", 0.1337, 0.25, 0.6375], ["Cl", "2e", 0.0895, 0.25, 0.1193], ["Cl", "2e", 0.6204, 0.25, 0.6225], ["Cl", "2e", 0.6178, 0.25, 0.1082]], "relaxed_in": "r²SCAN+rVV10", "starting_structure": "a calculated one from the Alexandria database"}, "ground_state": {"method": "r²SCAN+rVV10", "program": "dft", "energy_above_hull_meV_per_atom": 0, "magnetic_order": "none"}, "notes_on_the_results": {"notes": ["The plasma frequency is 1.03 eV along b, 0.29 at 10° from c and 0.22 at 10° from the normal to the bc plane, with a root mean square of 0.63. On their own k-mesh, these sums have 0.091 states per eV and atom at the Fermi level.", "The resistivity times λ is 123 × 10⁻¹⁶ Ω m² along b, 996 at 6° from c and 1700 at 6° from the normal to the bc plane, with a harmonic mean of 310. A product of over 999 isn't given as a value, since it is only rough, and the k-mesh's noise can make it far too low.", "Its free electrons move almost only along one direction. Such a metal often opens a gap by a Peierls distortion, which needs a larger cell or less symmetry than the relaxation allows.", "In this method it has few carriers, whose number rests on a slight overlap of the bands, so these figures are only rough.", "The remaining notes are on the crystal's structure and ground state.", "The ground state's bands, in r²SCAN+rVV10, touch or overlap only slightly, and that functional can close a real gap."]}, "run_times": {"this_property": ["r²SCAN+rVV10 single point with band energies, 15 runs (14 atoms, 120 k-points): from 15 s (bands at 52 k-points) to 4.3 min (bands at 1,909 k-points) on 16 vCPUs, summing to 22 min.", "BoltzTraP2, band interpolation and Boltzmann transport, 5 runs (14 atoms, 4 bands): from 2 s (52 irreducible k-points) to 33 s (2,716 irreducible k-points) on 4 vCPUs (AMD EPYC), summing to 45 s.", "BoltzTraP2, band interpolation and Boltzmann transport (14 atoms, 4 bands, 7,636 irreducible k-points): 2.7 min on 32 vCPUs (AMD EPYC).", "Together these used 7.3 vCPU-hours."]}}